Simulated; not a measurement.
{"material": "amorphous SiO₂/largely crystalline HfO₂ with an oxide layer of 75% Li and 25% Na", "family": "dipole layers between amorphous silica and largely crystalline hafnia", "design": {"dopant": "Li", "codopant": "Na", "share": 25}, "added_cations_1e14_per_cm2": {"Li": 5.44, "Na": 1.81}, "method": "Learned potentials made this structure. NEP89 quenched the two films, and PET-MAD relaxed them, and then, with every mass set to 25 u, melted the middle of the stack at 5000 K, held it at 3200 K for 4.5 ps, cooled it to 1400 K in 9 ps and then to 100 K, and relaxed it. r²SCAN at 500 eV (PAW, Γ point, dipole correction) then relaxed it for up to 12 steps, towards 0.12 eV/Å. Atoms tagged 0 stayed where the potentials put them, and those tagged 2 moved as one body. The undoped stacks' and crystalline oxides' values were calculated beforehand in the DFT code, with the same PAW files. A threshold shift is the vacuum step of a blank, which is the same stack with a layer of HfO₂, less this stack's.", "check_against_measurements": "This method missed its check: for six elements, differences between mean shifts were 0.32 V off, where 0.25 was allowed and predicting no change gives 0.44. That supports a large change's direction, and not its size. The other quantities are unchecked. No measured shift was compared for Li. No measured shift was compared for Na.", "limits": "There is no silicon channel, gate metal or fixed charge, and the layer was put at the interface by hand. The potentials have no explicit long-range electrostatics. PET-MAD's energies favour large dipoles more than r²SCAN's do, so it probably exaggerates differences between layers. The slab's free faces can set its gap. The melt's height is fixed by an assumed volume for each oxide, which the added thickness mostly repeats.", "note": "This is one small glass. Its step scatters from glass to glass by 0.6 to 1.2 V, depending on the layer, so only the mean of many is a prediction. A state's shares are as the DFT code divides it among the atoms, and another division would give other shares.", "zero_of_the_shifts": "The blank only adds HfO₂ to HfO₂, which should shift nothing, yet its vacuum step lies 0.26 ± 0.05 V from that of the stack with no layer, for an unknown cause. So the zero of these shifts is unsure by about that much, and those from the blank were mostly more negative than the measured ones.", "threshold_shift_of_all_cells_V": {"mean": -1.028, "standard_error": 0.078, "cells": 127, "mean_from_the_stack_with_no_layer": -0.762}, "r2SCAN": {"vacuum_step_hafnia_less_silica_eV": 1.41, "slab_gap_eV": 3.062, "highest_filled_state_shares": {"O": 0.95, "Si": 0.0, "Hf": 0.05, "Li": 0.0, "Na": 0.0}, "lowest_empty_state_shares": {"O": 0.69, "Si": 0.24, "Hf": 0.0, "Li": 0.06, "Na": 0.01}, "threshold_shift_V": -3.306, "largest_force_left_eV_per_angstrom": 0.078, "dopants": {"Li": {"effective_coordination_number": 2.99, "oxygen_bond_angstrom": 1.951, "share_of_its_oxygens_on_Si": 0.55, "share_of_its_oxygens_on_Hf": 0.55}, "Na": {"effective_coordination_number": 4.02, "oxygen_bond_angstrom": 2.32, "share_of_its_oxygens_on_Si": 0.86, "share_of_its_oxygens_on_Hf": 0.57}}, "Si_O_Si_bridges": 42, "oxygens_on_one_Si": 12, "O_O_bonds": 0}, "structure_from_the_learned_potentials": {"cell_angstrom": [10.5, 10.5, 28.0], "elements": "O O O O Si Si O Si Si Si Si O O Si O O O O Si O O O Si O O O Si Si O Si Si Si Si O O O O Si O O O Si O Si O O O O Si O O O O O O Si Si O Si O O O O O Si O O O O Si O O Hf O O O O O O O O O O O O O O Hf O Hf O Hf O O Hf O O O O O Hf Hf O Hf O O O O O Hf O Hf Hf Hf O Hf O Hf O Hf O O O O O O Hf Hf Hf O Hf O O O Hf Hf Hf O O O O Hf Hf O Li O Li Na Li Li O O Na O Li Li", "tags": "111001101011111101001001001001000101011101111011100000110100111010100101112111121122211222112212121121212222222112221212121211122212112121121112111111111111", "positions_angstrom": [[1.838, 4.191, 11.42], [1.669, 8.658, 11.963], [8.844, 3.494, 14.393], [1.158, 9.436, 7.524], [10.282, 9.322, 8.33], [8.397, 8.377, 13.449], [2.487, 0.868, 13.005], [3.871, 9.848, 6.838], [10.206, 3.509, 13.562], [7.702, 5.45, 6.789], [3.351, 0.482, 9.693], [7.679, 6.947, 13.266], [1.084, 6.555, 10.591], [0.792, 9.114, 13.283], [2.287, 6.042, 15.051], [9.941, 2.715, 12.144], [6.388, 6.367, 6.59], [1.722, 9.045, 14.59], [8.786, 3.986, 9.182], [4.925, 8.612, 6.668], [10.251, 4.475, 9.635], [4.45, 1.598, 9.159], [5.206, 7.167, 7.351], [8.732, 0.894, 10.786], [5.641, 7.363, 8.916], [8.546, 9.056, 5.75], [6.254, 6.221, 13.091], [4.771, 2.083, 7.646], [7.656, 3.997, 6.055], [1.201, 4.956, 10.177], [1.164, 9.407, 5.912], [3.706, 4.853, 8.246], [9.131, 0.048, 6.153], [4.711, 5.053, 9.548], [3.899, 6.18, 7.31], [7.982, 3.44, 10.473], [9.299, 10.493, 7.782], [8.5, 2.31, 11.511], [4.145, 9.156, 13.397], [5.187, 6.65, 14.192], [9.624, 7.906, 7.869], [9.456, 10.019, 11.251], [3.504, 7.404, 10.285], [7.285, 3.378, 13.948], [4.038, 10.377, 11.048], [0.422, 7.996, 5.504], [1.891, 0.98, 9.903], [5.722, 6.477, 11.544], [4.953, 6.571, 10.156], [3.931, 3.467, 7.414], [6.352, 2.299, 7.514], [4.395, 0.877, 6.603], [0.125, 0.099, 5.446], [2.744, 9.601, 5.653], [6.579, 4.621, 13.184], [2.624, 2.087, 14.106], [9.46, 7.758, 6.234], [0.004, 10.366, 12.489], [7.792, 2.586, 6.86], [8.871, 6.288, 6.013], [7.833, 9.208, 14.682], [7.395, 2.264, 12.692], [10.024, 8.11, 13.667], [8.246, 1.367, 5.871], [3.976, 0.086, 12.682], [8.867, 2.793, 8.071], [1.07, 2.787, 14.148], [2.251, 5.004, 8.945], [7.91, 5.144, 8.395], [2.28, 7.309, 11.383], [3.472, 9.816, 8.426], [10.218, 9.376, 9.952], [1.994, 2.552, 17.288], [6.068, 8.709, 17.818], [1.518, 9.444, 22.551], [3.522, 7.9, 16.578], [0.853, 7.598, 16.869], [8.459, 2.334, 18.911], [0.49, 9.318, 18.689], [6.761, 5.946, 22.554], [3.216, 9.266, 18.786], [2.93, 6.559, 12.645], [1.833, 7.694, 20.734], [9.576, 9.449, 22.501], [9.573, 5.954, 22.508], [8.323, 9.102, 11.961], [0.145, 5.032, 13.403], [5.614, 0.697, 22.122], [4.363, 4.204, 20.541], [8.205, 5.95, 21.032], [5.615, 5.902, 18.035], [4.612, 7.648, 18.403], [4.363, 0.697, 20.536], [7.089, 4.199, 20.738], [9.708, 4.192, 18.401], [7.088, 0.698, 20.738], [3.135, 6.016, 18.83], [4.319, 5.956, 22.499], [0.45, 5.861, 18.596], [8.306, 4.111, 17.0], [5.617, 4.198, 22.126], [3.503, 7.668, 14.571], [7.087, 7.698, 20.74], [4.578, 4.254, 18.448], [1.836, 0.697, 20.734], [9.615, 0.698, 20.548], [9.575, 2.448, 22.503], [6.762, 9.448, 22.554], [1.834, 4.2, 20.728], [2.951, 9.446, 21.018], [4.32, 9.449, 22.491], [10.005, 0.672, 18.49], [1.915, 9.287, 17.285], [0.371, 0.696, 22.129], [9.614, 4.2, 20.549], [5.613, 7.697, 22.126], [3.435, 3.388, 13.553], [0.371, 4.197, 22.129], [1.207, 0.635, 17.089], [0.368, 7.695, 22.132], [0.748, 4.144, 16.804], [1.517, 5.943, 22.552], [8.483, 9.5, 18.817], [1.518, 2.45, 22.545], [8.492, 5.964, 18.97], [3.301, 4.221, 16.915], [2.128, 4.872, 13.412], [2.954, 5.948, 21.021], [8.203, 9.448, 21.03], [4.32, 2.449, 22.49], [7.395, 2.292, 17.091], [6.762, 2.448, 22.55], [6.32, 0.568, 16.481], [8.666, 7.695, 16.793], [8.205, 2.448, 21.028], [9.787, 7.578, 18.449], [2.952, 2.449, 21.016], [3.208, 2.492, 18.861], [8.852, 0.739, 16.846], [9.616, 7.695, 20.548], [0.455, 2.488, 18.661], [1.904, 5.785, 17.155], [7.59, 9.506, 16.874], [4.363, 7.696, 20.538], [2.572, 8.157, 8.726], [4.969, 1.153, 13.286], [5.001, 1.59, 15.416], [6.83, 0.493, 14.097], [7.421, 5.914, 17.435], [1.223, 1.477, 11.534], [5.793, 2.745, 18.146], [6.5, 2.815, 15.184], [5.038, 2.993, 11.871], [3.054, 1.72, 15.594], [4.854, 1.137, 18.77], [10.048, 7.43, 15.513]]}, "structure_after_r2SCAN": {"cell_angstrom": [10.5, 10.5, 28.0], "elements": "O O O O Si Si O Si Si Si Si O O Si O O O O Si O O O Si O O O Si Si O Si Si Si Si O O O O Si O O O Si O Si O O O O Si O O O O O O Si Si O Si O O O O O Si O O O O Si O O Hf O O O O O O O O O O O O O O Hf O Hf O Hf O O Hf O O O O O Hf Hf O Hf O O O O O Hf O Hf Hf Hf O Hf O Hf O Hf O O O O O O Hf Hf Hf O Hf O O O Hf Hf Hf O O O O Hf Hf O Li O Li Na Li Li O O Na O Li Li", "tags": "111001101011111101001001001001000101011101111011100000110100111010100101112111121122211222112212121121212222222112221212121211122212112121121112111111111111", "positions_angstrom": [[1.841, 4.052, 11.362], [1.712, 8.567, 11.927], [8.852, 3.306, 14.312], [1.158, 9.436, 7.524], [10.282, 9.322, 8.33], [8.46, 8.181, 13.342], [2.506, 0.68, 12.909], [3.871, 9.848, 6.838], [10.233, 3.36, 13.523], [7.702, 5.45, 6.789], [3.361, 0.468, 9.683], [7.79, 6.727, 13.139], [1.088, 6.468, 10.63], [0.835, 8.99, 13.256], [2.382, 5.833, 14.975], [9.957, 2.611, 12.077], [6.388, 6.367, 6.59], [1.777, 8.878, 14.547], [8.786, 3.986, 9.182], [4.925, 8.612, 6.668], [10.251, 4.464, 9.605], [4.45, 1.598, 9.159], [5.206, 7.167, 7.351], [8.75, 0.779, 10.748], [5.641, 7.363, 8.916], [8.546, 9.056, 5.75], [6.326, 6.067, 13.041], [4.771, 2.083, 7.646], [7.656, 3.997, 6.055], [1.205, 4.891, 10.175], [1.164, 9.407, 5.912], [3.706, 4.853, 8.246], [9.131, 0.048, 6.153], [4.742, 5.027, 9.51], [3.899, 6.18, 7.31], [7.998, 3.366, 10.445], [9.299, 10.493, 7.782], [8.515, 2.203, 11.457], [4.158, 8.941, 13.249], [5.285, 6.527, 14.148], [9.624, 7.906, 7.869], [9.49, 9.919, 11.242], [3.52, 7.335, 10.282], [7.287, 3.201, 13.894], [4.069, 10.281, 10.968], [0.422, 7.996, 5.504], [1.901, 0.965, 9.882], [5.776, 6.384, 11.507], [4.978, 6.532, 10.148], [3.931, 3.467, 7.414], [6.352, 2.299, 7.514], [4.395, 0.877, 6.603], [0.125, 0.099, 5.446], [2.744, 9.601, 5.653], [6.594, 4.458, 13.126], [2.67, 1.885, 14.02], [9.46, 7.758, 6.234], [0.013, 10.25, 12.494], [7.792, 2.586, 6.86], [8.871, 6.288, 6.013], [7.837, 8.989, 14.546], [7.392, 2.113, 12.61], [10.087, 7.948, 13.579], [8.246, 1.367, 5.871], [3.993, -0.103, 12.611], [8.867, 2.793, 8.071], [1.113, 2.612, 14.036], [2.251, 5.004, 8.945], [7.91, 5.144, 8.395], [2.313, 7.197, 11.396], [3.472, 9.816, 8.426], [10.291, 9.333, 9.938], [1.972, 2.273, 17.185], [6.081, 8.42, 17.698], [1.52, 9.142, 22.418], [3.575, 7.703, 16.477], [0.872, 7.304, 16.742], [8.455, 2.03, 18.774], [0.488, 9.027, 18.572], [6.763, 5.643, 22.421], [3.228, 8.988, 18.677], [2.968, 6.379, 12.599], [1.835, 7.391, 20.602], [9.578, 9.146, 22.369], [9.575, 5.651, 22.376], [8.376, 8.929, 11.862], [0.183, 4.882, 13.396], [5.616, 0.394, 21.99], [4.365, 3.901, 20.408], [8.207, 5.647, 20.899], [5.606, 5.608, 17.891], [4.634, 7.362, 18.303], [4.365, 0.394, 20.404], [7.091, 3.896, 20.606], [9.696, 3.912, 18.276], [7.09, 0.395, 20.605], [3.139, 5.729, 18.694], [4.321, 5.654, 22.367], [0.454, 5.572, 18.49], [8.292, 3.815, 16.871], [5.619, 3.895, 21.993], [3.557, 7.483, 14.514], [7.089, 7.396, 20.608], [4.571, 3.967, 18.32], [1.838, 0.394, 20.601], [9.617, 0.395, 20.415], [9.577, 2.145, 22.37], [6.764, 9.146, 22.421], [1.836, 3.898, 20.596], [2.953, 9.143, 20.885], [4.322, 9.146, 22.358], [10.008, 0.382, 18.368], [1.917, 9.009, 17.196], [0.373, 0.393, 21.996], [9.616, 3.898, 20.416], [5.615, 7.395, 21.994], [3.474, 3.188, 13.464], [0.373, 3.894, 21.997], [1.218, 0.354, 16.974], [0.37, 7.392, 22.0], [0.723, 3.875, 16.661], [1.519, 5.64, 22.42], [8.489, 9.207, 18.666], [1.52, 2.147, 22.413], [8.49, 5.674, 18.817], [3.28, 3.929, 16.787], [2.167, 4.677, 13.372], [2.956, 5.645, 20.888], [8.205, 9.145, 20.898], [4.322, 2.146, 22.358], [7.392, 1.997, 16.994], [6.764, 2.145, 22.417], [6.324, 0.284, 16.335], [8.68, 7.415, 16.625], [8.207, 2.145, 20.896], [9.778, 7.286, 18.316], [2.954, 2.147, 20.883], [3.202, 2.193, 18.724], [8.865, 0.454, 16.705], [9.618, 7.392, 20.415], [0.446, 2.21, 18.535], [1.892, 5.492, 17.065], [7.598, 9.218, 16.754], [4.365, 7.394, 20.406], [2.552, 8.208, 8.839], [4.98, 0.954, 13.235], [5.011, 1.346, 15.368], [6.861, 0.301, 14.019], [7.408, 5.599, 17.295], [1.235, 1.432, 11.515], [5.768, 2.448, 18.008], [6.491, 2.588, 15.088], [5.085, 2.769, 11.843], [3.068, 1.464, 15.489], [4.788, 0.847, 18.634], [10.079, 7.106, 15.394]]}, "run_times": ["melt and quench of 2 cells with the learned potential PET-MAD, 64 runs (156 atoms): 2,222 to 4,991 s each on 4 vCPUs (AMD EPYC, Intel Xeon).", "r²SCAN relaxation, 127 runs (156 atoms): 95 to 758 s each on 16 vCPUs (AMD EPYC, Intel Xeon).", "HSE06 single point, 4 runs (156 atoms): 324 to 595 s each on 16 vCPUs (AMD EPYC, Intel Xeon)."]}